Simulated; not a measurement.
{"formula": "Al5O6(BO3)", "space_group": "Cmc2_1", "property": "quasiparticle band gap", "method": {"name": "G₀W₀ from r²SCAN, without phonons or spin–orbit coupling", "program": "dft", "known_error": "In our tests on 11 crystals to which it gave over 7 eV, G₀W₀ from r²SCAN missed the measured band gap by 0.45 eV on average and by up to 0.9, and was too wide in all five oxides and too narrow in three of four fluorides."}, "notes": ["Excitons absorb light below this gap: by some tens of meV in a covalent semiconductor, by up to several tenths of an eV in an oxide, and by 1 to 4 eV where molecular ions or separate groups, such as NO₂⁻ or VO₄³⁻, hold them.", "The DFT code gives the quasiparticle levels, and our own scripts extrapolate them in plane waves and k-points and interpolate them onto a denser mesh of k-points.", "Coordinates of k are in the reciprocal axes of the conventional cell."], "caution": "Some of these results are doubtful; see the notes after them.", "structure": {"cell": {"a": 5.678, "b": 14.997, "c": 7.698}, "sites": [["Al", "4a", 0, 0.0563, 0.0001], ["Al", "4a", 0, 0.2031, 0.3508], ["Al", "4a", 0, 0.2444, 0], ["Al", "8b", 0.248, 0.116, 0.6844], ["B", "4a", 0, 0.4847, 0.4623], ["O", "4a", 0, 0.0456, 0.6115], ["O", "4a", 0, 0.1478, 0.1473], ["O", "4a", 0, 0.1695, 0.8161], ["O", "4a", 0, 0.3088, 0.2489], ["O", "4a", 0, 0.4536, 0.0911], ["O", "8b", 0.2104, 0.4523, 0.398], ["O", "8b", 0.2428, 0.1903, 0.4843]], "relaxed_in": "r²SCAN", "starting_structure": "a calculated one from the Materials Project"}, "values": {"band_gap_eV": 8.33, "gap_type": "indirect, but nearly direct", "valence_top_at": "zone-boundary point k = (0.5, 0.5, 0)", "conduction_bottom_at": "Γ", "least_direct_gap_eV": 8.35, "least_direct_gap_at": "Γ", "numerical_error_eV": 0.11, "quasiparticle_weight_at_valence_top": 0.81, "quasiparticle_weight_at_conduction_bottom": 0.88, "gap_between_the_same_states_in_r²SCAN_eV": 5.63, "gap_between_the_same_states_with_bare_exchange_eV": 15.0}, "ground_state": {"method": "r²SCAN", "program": "dft", "energy_above_hull_meV_per_atom": 0, "band_gap_eV": 5.63, "magnetic_order": "none"}, "notes_on_the_results": {"notes": ["Other k-points, in another valley or along a flat band, lie so near an edge in energy that whether the gap is direct is too close to tell. Taken at face value, the valence band is 0.02 eV lower at Γ than at the zone-boundary point k = (0.5, 0.5, 0).", "On 10 k-points, with the screening and the empty bands cut off at 100 eV, G₀W₀'s gap is an unconverged 7.68 eV. Extrapolating the mesh, from 6 and 10 points, changes that by −0.01 eV. Extrapolating the basis, by runs with harder PAW files and cutoffs of up to 260 eV on a coarser mesh, and by a remainder that is fitted to higher cutoffs in small cells, changes it by +0.67 eV. An edge lies between the mesh's points, where the correction is interpolated. The numerical error is about ±0.11 eV, mostly from the basis.", "Leaving out phonons usually makes so wide a gap wider than the real one, but G₀W₀ itself can fall short here, and the two errors then partly cancel: against measured gaps with the phonons' narrowing removed, G₀W₀ from r²SCAN was 0.3 eV too narrow in MgO and 0.9 in LiF."]}, "run_times": {"this_property": ["G₀W₀@r²SCAN quasiparticle energies with their ground state, 4 runs (30 atoms): from 17 s (4 k-points, 816 bands, 100 eV screening cutoff) to 3.0 min (10 k-points, 816 bands, 100 eV screening cutoff) on 4 vCPUs (AMD EPYC), summing to 6.4 min.", "G₀W₀@r²SCAN quasiparticle energies with their ground state (30 atoms, 4 k-points, 1,689 bands, 165 eV screening cutoff): 31 s on 16 vCPUs (AMD EPYC).", "G₀W₀@r²SCAN quasiparticle energies with their ground state (30 atoms, 4 k-points, 3,232 bands, 260 eV screening cutoff): 66 s on 60 vCPUs (Intel Xeon).", "r²SCAN single point with band energies (30 atoms, 36 k-points, bands at 2 k-points): 16 s on 4 vCPUs (AMD EPYC).", "Together these used 1.7 vCPU-hours."]}}